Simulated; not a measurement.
{"formula": "V2Ir3Pt", "space_group": "Cmmm", "property": "electric field gradients and quadrupole couplings", "method": {"name": "r²SCAN", "program": "dft", "known_error": "These runs use the DFT code's usual PAW data, as the ground state did."}, "notes": ["The gradients are for atoms at rest. Vzz is the tensor's principal value of largest size. A coupling is the size of eQVzz/h, for the isotope's tabulated quadrupole moment Q (Stone, IAEA, INDC(NDS)-0833, 2021). A site's number counts its element's sites in the structure's order.", "Spin–orbit coupling is left out, which can move the gradients at and beside Ir and Pt. In our tests it moved some heavy elements' by next to nothing, and Bi's in Bi₂Se₃ by over half.", "We haven't compared a gradient at Pt with measurement, so the known error doesn't cover it.", "The gradients are those of the magnetic state, whose order, uneven filling of the orbitals or slight distortion can give a site a gradient or an asymmetry that the structure's symmetry forbids. Where it makes a site's atoms differ, the largest is given. An NQR line leaves out the hyperfine field of that order, which would split it.", "The remaining notes are on the crystal's structure and ground state.", "r²SCAN can give a metal moments that are too large, or that the real one lacks, and can choose the wrong order."], "caution": "Some of these results are doubtful; see the notes after them.", "values": {"sites": {"V": {"Vzz_1e21_V_per_m2": 0.45, "asymmetry": 0.66, "isotope": "51V", "quadrupole_coupling_size_MHz": 0.566, "highest_NQR_line_MHz": 0.116}, "Ir1": {"Vzz_1e21_V_per_m2": -5.77, "asymmetry": 0.04, "Vzz_axis": "along a", "isotope": "191Ir", "quadrupole_coupling_size_MHz": 114, "highest_NQR_line_MHz": 56.9}, "Ir2": {"Vzz_1e21_V_per_m2": 6.66, "asymmetry": 0.44, "Vzz_axis": "along c", "isotope": "191Ir", "quadrupole_coupling_size_MHz": 131, "highest_NQR_line_MHz": 67.8}, "Pt": {"Vzz_1e21_V_per_m2": 5.63, "asymmetry": 0.09}}}, "structure": {"cell": {"a": 3.865, "b": 11.608, "c": 3.741}, "sites": [["V", "4i", 0, 0.3344, 0], ["Ir", "2c", 0.5, 0, 0.5], ["Ir", "4j", 0, 0.1688, 0.5], ["Pt", "2a", 0, 0, 0]], "relaxed_in": "r²SCAN", "starting_structure": "a calculated one from the Alexandria database"}, "ground_state": {"method": "r²SCAN", "program": "dft", "energy_above_hull_meV_per_atom": 75, "magnetic_order": "ferromagnetic"}, "notes_on_the_results": {"notes": ["By Löwdin's projections in the DFT code, Ir1's d orbitals hold 7.98 electrons, and dxy + dx²−y² − (dxz + dyz)/2 − dz² is +0.05, with z along the axis of Vzz; Ir2's d orbitals hold 7.94 electrons, and dxy + dx²−y² − (dxz + dyz)/2 − dz² is −0.05, with z along the axis of Vzz. These counts move charge from anions to cations, so they compare only between sites with like neighbours, and to about 0.03 electron. A positive imbalance makes Vzz more positive, but uneven p orbitals, which aren't counted, often outweigh it.", "The gradient at Pt is what is left of large parts that cancel.", "The gradient at Ir1 and Ir2 is less sure than the known error says.", "At V and Pt, a coarser mesh of k-points may change the gradient by up to a quarter, or by 0.04 × 10²¹ V/m² where it is small."]}, "run_times": {"this_property": ["r²SCAN single point with electric field gradients (6 atoms, 4,500 k-points, spin-polarised): 2.3 min on 16 vCPUs (Intel Xeon).", "r²SCAN single point with electric field gradients on a coarser k-mesh as a check (6 atoms, 2,112 k-points, spin-polarised): 80 s on 4 vCPUs (Intel Xeon).", "r²SCAN single point (6 atoms, 1,080 k-points, spin-polarised): 2.4 min on 4 vCPUs (Intel Xeon).", "Together these used 52 vCPU-minutes."]}}